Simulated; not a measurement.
{"formula": "C4H10N2O", "space_group": "P2_1/c", "property": "band gap", "method": {"name": "HSE06, without phonons or spin–orbit coupling, but for the values that name the coupling", "program": "dft", "known_error": "In our tests on crystals of molecules or rare-gas atoms, HSE06's gap was 2 to 4.6 eV narrower than our G₀W₀'s and 3.8 narrower than one measured band gap, though 0.3 above one edge of absorption."}, "notes": ["HSE06's band edges were sought on its k-mesh, at points where the ground state's bands lie at or near their edges, and where its own levels pointed to a narrower gap. So a place that symmetry doesn't fix is usually taken from those bands, and is only rough.", "Coordinates of k are in the reciprocal axes of the conventional cell."], "structure": {"cell": {"a": 7.396, "b": 7.707, "c": 9.119, "beta": 97.42}, "sites": [["C", "4e", 0.1082, 0.1868, 0.4525], ["C", "4e", 0.1552, 0.1622, 0.8573], ["C", "4e", 0.2434, 0.0152, 0.9513], ["C", "4e", 0.3583, 0.7209, 0.919], ["H", "4e", 0.014, 0.2266, 0.5292], ["H", "4e", 0.0444, 0.0817, 0.3846], ["H", "4e", 0.0317, 0.1147, 0.7898], ["H", "4e", 0.1532, 0.5284, 0.53], ["H", "4e", 0.2304, 0.1339, 0.5172], ["H", "4e", 0.2483, 0.2057, 0.7805], ["H", "4e", 0.2763, 0.6145, 0.2487], ["H", "4e", 0.368, 0.063, 0.0172], ["H", "4e", 0.3997, 0.6328, 0.7155], ["H", "4e", 0.4698, 0.4919, 0.8651], ["O", "4e", 0.3827, 0.6986, 0.0565], ["N", "4e", 0.2848, 0.6299, 0.3597], ["N", "4e", 0.4009, 0.599, 0.8232]], "relaxed_in": "r²SCAN+rVV10", "starting_structure": "a measured one from the Crystallography Open Database"}, "values": {"band_gap_eV": 7.06, "gap_type": "indirect", "valence_top_at": "zone-boundary point k = (0.5, 0, 0)", "conduction_bottom_at": "near k = (0.04, 0, 0.39)", "least_direct_gap_eV": 7.09, "least_direct_gap_at": "zone-boundary point k = (0.5, 0.5, 0)", "band_gap_with_spin_orbit_eV": 7.06}, "ground_state": {"method": "r²SCAN+rVV10", "program": "dft", "energy_above_hull_meV_per_atom": 53, "band_gap_eV": 5.96, "magnetic_order": "none"}, "notes_on_the_results": {"notes": ["Spin–orbit coupling doesn't change the gap in r²SCAN on this structure, and so is taken not to change HSE06's.", "The remaining notes are on the crystal's structure and ground state.", "Its volume ends 8% smaller than in the measured structure from which it began. The calculation leaves out thermal and zero-point expansion."]}, "run_times": {"this_property": ["HSE06 single point with band energies (68 atoms, 12 k-points, bands at 9 k-points): 35 s on 16 vCPUs (AMD EPYC).", "r²SCAN single point, 2 runs (68 atoms): 11 s (3×3×3 k-mesh) and 11 s (80 k-points) on 16 vCPUs.", "r²SCAN single point with band energies, 4 runs (68 atoms, 3×3×3 k-mesh): from 10 s (bands at 17 k-points) to 17 s (bands at 71 k-points) on 16 vCPUs (AMD EPYC), summing to 50 s.", "r²SCAN+SOC single point with band energies (68 atoms, 3×3×3 k-mesh, with a search for the band edges over many further k-points): 23 s on 16 vCPUs (AMD EPYC).", "Together these used 35 vCPU-minutes.", "Of these, the runs added for a study of the band edges with spin–orbit coupling (methods run: r²SCAN, r²SCAN+SOC) used 25 vCPU-minutes.", "A calculation may also rest on runs that weren't added for it."]}}